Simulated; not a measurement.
{"formula": "BaNiCo3O8", "space_group": "R-3m", "property": "a calculation that gave no result", "of": {"calculation": "the phonons' Boltzmann equation", "settings": {"functional": "r2SCAN+U", "temperature": 300, "grain": 100}}, "method": {"name": "the phonons' Boltzmann equation, for the crystal as relaxed in r²SCAN+U (U = 2.4 eV on Ni and 2.3 eV on Co)", "program": "dft"}, "notes": ["The remaining notes are on the crystal's structure and ground state.", "In our tests on oxides, the gap in r²SCAN with a U missed measured ones by 0.5 eV on average, and was about as often too wide as too narrow.", "r²SCAN+U can choose the wrong magnetic order, or give one to a crystal that really has none."], "structure": {"cell": {"a": 5.676, "c": 18.967}, "sites": [["Ba", "3a", 0, 0, 0], ["Ni", "3b", 0, 0, 0.5], ["Co", "9d", 0.5, 0, 0.5], ["O", "6c", 0, 0, 0.2194], ["O", "18h", 0.1564, 0.8436, 0.1159]], "relaxed_in": "r²SCAN+U (U = 2.4 eV on Ni and 2.3 eV on Co)", "starting_structure": "a calculated one, made by putting other elements into a structure from the Materials Project or the Crystallography Open Database and relaxing it with the learned potential PET-OMat"}, "ground_state": {"method": "r²SCAN+U", "program": "dft", "energy_above_hull_meV_per_atom": 51, "magnetic_order": "ferrimagnetic"}, "notes_on_the_results": {"notes": ["The conductivity isn't settled, since in 2 of the first 2 pairs of displaced supercells the electrons settled with other magnetic moments than the crystal's at rest."]}, "run_times": {"this_calculation": ["Drawing of randomly displaced supercells: 1 s on 4 vCPUs (AMD EPYC).", "r²SCAN+U single point, 4 runs (spin-polarised): from 1.7 min to 3.9 min (both of those: 39 atoms, 36 k-points) on 16 vCPUs (AMD EPYC), summing to 11 min.", "Together these used 2.8 vCPU-hours."]}}